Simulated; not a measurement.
{"formula": "Ti2MnPtC", "space_group": "P4/mmm", "property": "magnetic ordering temperature, exchange couplings and magnons", "method": {"name": "r²SCAN linear response, with a classical Monte Carlo", "program": "The DFT code and UppASD 6.0.2"}, "notes": ["The spins are turned slightly, with all the electrons free to relax, and the energy is mapped on E = −Σ J e·e over pairs of unit vectors, so a positive J favours parallel spins.", "The model leaves out anisotropy, which can hold a collinear order against a small gain.", "The Curie–Weiss temperature is much rougher than an ordering temperature, and can have the wrong sign where couplings compete.", "A coupling's neighbours are the number of such pairs that an atom of its first site has, on average.", "The values leave out spin–orbit coupling.", "The remaining notes are on the crystal's structure and ground state.", "r²SCAN can give a metal moments that are too large, or that the real one lacks, and can choose the wrong order."], "caution": "Some of these results are doubtful; see the notes after them.", "structure": {"cell": {"a": 4.167, "c": 3.882}, "sites": [["Ti", "2e", 0, 0.5, 0.5], ["Mn", "1a", 0, 0, 0], ["Pt", "1c", 0.5, 0.5, 0], ["C", "1b", 0, 0, 0.5]], "relaxed_in": "r²SCAN", "starting_structure": "a calculated one from the Alexandria database"}, "values": {"neel_temperature_K": 470, "mean_field_temperature_K": 716, "curie_weiss_temperature_K": 299, "model_keeps_the_order": false, "magnon_bandwidth_meV": null, "mean_spins_with_what_they_induce_μB": {"Mn": 2.83}, "chief_couplings": [{"pair": "Mn–Mn", "distance_Å": 3.88, "neighbours": 2, "spins": "opposed", "J_meV": -32.6}, {"pair": "Mn–Mn", "distance_Å": 4.17, "neighbours": 4, "spins": "parallel", "J_meV": 33.3}, {"pair": "Mn–Mn", "distance_Å": 5.7, "neighbours": 8, "spins": "opposed", "J_meV": -0.8}, {"pair": "Mn–Mn", "distance_Å": 7.06, "neighbours": 8, "spins": "opposed", "J_meV": 4.3}, {"pair": "Mn–Mn", "distance_Å": 9.75, "neighbours": 8, "spins": "parallel", "J_meV": 1.0}, {"pair": "Mn–Mn", "distance_Å": 10.09, "neighbours": 16, "spins": "opposed", "J_meV": -1.0}]}, "ground_state": {"method": "r²SCAN", "program": "dft", "energy_above_hull_meV_per_atom": 132, "magnetic_order": "antiferromagnetic"}, "notes_on_the_results": {"notes": ["In this calculation it is a metal.", "All of one atom's couplings add up to: Mn +184 meV. In such a sum each counts as positive where it favours this order. The model fades them out between 12 and 24 Å, and each sum is of the faded ones, though the chief couplings are given whole. In the model, parallel spins lie 53 meV per spin above this order, with the structure held.", "Cooled in UppASD, the model ends in a spiral or canted state, 0.67 meV per spin below this order. That gain is 0.7% of the cooled state's energy. In that state the Mn–Mn pairs at 3.88 Å that are opposed in this order have a mean cosine of −0.87, and the Mn–Mn pairs at 7.06 Å that are opposed in this order have a mean cosine of −0.87.", "In a classical Monte Carlo (UppASD) the cooled state orders at 470 K, against 716 K in mean field. That state isn't the collinear order that was calculated, but is nearly level with it and has no net moment either, so its temperatures are taken for the crystal's.", "The response is on a k-mesh of 864 points, with a smearing of 0.1 eV.", "A metal's distant couplings converge slowly. In our test on 142 metals of up to 16 atoms, by the force theorem, a k-mesh 1.5 times as fine, with the couplings faded out by 36 Å, changed the mean-field temperature by a median 1%. It changed those stiffnesses and magnon speeds that we would give as values by a median 3%, and one in ten by over 14%, and it reversed the order's stability against small turns in 9 of the metals."]}, "run_times": {"this_property": ["r²SCAN single point (10 atoms, 128 k-points, spin-polarised, light settings): 14 s on 4 vCPUs (Intel Xeon).", "r²SCAN single point with exchange couplings (10 atoms, 864 k-points, spin-polarised): 11 min on 8 vCPUs (Intel Xeon).", "UppASD, classical Heisenberg Monte Carlo temperature scan with the model's ground state (2 spins and 864 couplings per cell, supercells of some thousands of spins): 6.3 min on 2 vCPUs (AMD EPYC).", "Together these used 1.7 vCPU-hours."]}}